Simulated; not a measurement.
{"formula": "BaTeO3", "space_group": "P2_1/m", "property": "point defect", "of": {"defect": "F on O's site", "site": ["O", "2e", 0.8453, 0.25, 0.8872]}, "method": {"name": "HSE06 supercell at one k-point, with the atoms held where r²SCAN left them after a search in PBEsol, and corrected for its size", "program": "VASP 6.6.1, with our DFT code for the band gap and the permittivities, and pydefect 0.10.1 for the correction", "known_error": "Twenty donors' levels were 0.13 eV from measured ones on average, but the eight deeper than 0.1 eV were 0.3 off and the worst 1.2."}, "notes": ["VASP then ran HSE06 on four of the defect's structures and on the perfect cell, with the atoms held. Those are the states that were stable in r²SCAN or might become so, and the hybrid hasn't tested any other charge. The valence-band top is the perfect cell's highest level, moved by r²SCAN's step from its k-point to the true top, and the gap of 3.9 eV is HSE06's by our DFT code. These values leave out spin–orbit coupling, which hardly changes the ground state's gap.", "Only the nearest neighbours are listed, so longer bonds may be left out.", "The remaining notes are on the crystal's structure and ground state.", "The gap in r²SCAN is typically 20 to 30% too narrow, by our tests."], "caution": "Some of these results are doubtful; see the notes after them.", "values": {"host_band_gap_eV": 3.9, "stable_charges": [1, -1], "transition_levels": [{"charges": "+1/-1", "above_valence_band_eV": 2.96, "below_conduction_band_eV": 0.94}]}, "structure": {"cell": {"a": 4.638, "b": 5.937, "c": 7.102, "beta": 106.33}, "sites": [["Ba", "2e", 0.1608, 0.25, 0.3107], ["Te", "2e", 0.4292, 0.25, 0.8505], ["O", "2e", 0.8453, 0.25, 0.8872], ["O", "4f", 0.3223, 0.0123, 0.672]], "relaxed_in": "r²SCAN", "starting_structure": "a measured one from the Crystallography Open Database"}, "ground_state": {"method": "r²SCAN", "program": "our DFT code", "energy_above_hull_meV_per_atom": 0, "magnetic_order": "none"}, "repeats": [{"of": "the study of a defect in HSE06", "report": ["Our DFT code repeated one HSE06 run for each charge that counts, on the structure that was picked from VASP's runs, with its own PAW files. Counting from the valence-band top, it has (+1/−1) at 2.90 eV (2.96 eV). VASP's values are in brackets. The gap, the step from the supercell's k-point to the true valence-band top and the permittivity weren't repeated. Our DFT code's orbitals weren't examined, so VASP's runs decide which states count."], "run_times": {"this_calculation": ["Our DFT code, HSE06 single point, 4 runs (60 atoms, 1 k-point): from 46 s (charged cell) to 1.7 min (spin-polarised) on 16 vCPUs (AMD EPYC), summing to 4.1 min.", "pydefect, finite-size charge corrections, 2 runs: 2 to 3 s each on 4 vCPUs (AMD EPYC).", "Our DFT code, r²SCAN single point with band energies (10 atoms, 108 k-points, bands at 26 k-points): 16 s on 4 vCPUs (AMD EPYC).", "Together these used 66 vCPU-minutes."]}}], "notes_on_the_results": {"notes": ["Charges from +1 to −1 were calculated, in a supercell of 60 atoms whose images lie 11.2 Å apart. There, at one mean-value k-point, away from Γ, VASP relaxed ten defect structures with PBEsol, and then, with r²SCAN, the best at each charge that the defect held. A relaxation stops, often at its first step in the second functional, once it is predicted to gain under 4 meV more in the first or 8 meV in the second, and that gain is counted. One that runs out of steps may have up to 50 meV left. The size correction (after Kumagai and Oba) uses a static permittivity of 8.9 to 19.6 by axis. Of two sites it is on the one that is lowest at a charge of +1, by 0.58 eV in PBEsol. Its other charges were started only there, and on another site its levels may differ.", "As the Fermi level rises through the gap, the defect's charge goes from +1 to −1. (+1/−1) lies 2.96 eV above the valence-band top and 0.94 eV below the conduction-band bottom. It takes more than one electron at once (negative U), and there the charge 0 lies 0.42 eV higher.", "Counting from the valence-band top, the study from r²SCAN's energies, in the same gap, has (+1/−1) at 2.89 eV.", "At a charge of +1, it has 1 Te at 2.13 Å and 1 Ba at 2.99 Å, where O had 1 Te at 1.87 Å and 1 Ba at 2.95 Å. At a charge of −1, it has 3 Te at 2.43 to 2.88 Å, 1 O at 2.65 Å and 2 Ba at 2.69 to 2.74 Å, where O had 2 Te at 1.87 to 2.79 Å, and lies 1.5 Å off the site, and one Te atom has moved 0.7 Å towards the defect's site.", "HSE06 often makes so wide a gap too narrow, by a few tenths of an eV or, in the widest, by over 2 eV, so levels may lie further from one edge or both than is given, and one just inside the true gap may be missed."]}, "run_times": {"this_property": ["Our DFT code, r²SCAN single point (10 atoms, 48 k-points): 10 s on 4 vCPUs (Intel Xeon 6975P-C).", "Our DFT code, HSE06 single point with band energies (10 atoms, 36 k-points, bands at 4 k-points): 57 s on 16 vCPUs (AMD EPYC).", "Our DFT code, r²SCAN single point with band energies (10 atoms, 108 k-points, bands at 4 k-points): 12 s on 4 vCPUs (AMD EPYC).", "Our DFT code, r²SCAN DFPT Γ-point phonons, permittivity and Born charges with their ground state (10 atoms, 48 k-points, further k-points of its own for the field's response): 4.5 min on 4 vCPUs (AMD EPYC 7R43).", "Our DFT code, r²SCAN DFPT Γ-point phonons with their ground state (10 atoms, 200 k-points): 18 s on 16 vCPUs (AMD EPYC 9R45).", "pydefect, finite-size charge corrections, 14 runs: 2 to 3 s each on 4 vCPUs, summing to 35 s.", "Its runs, timed or not, include those on the perfect crystal, and the semilocal search for the defect's structures."]}}